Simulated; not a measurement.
{"formula": "TmCuGe", "space_group": "P6_3/mmc", "property": "plasma frequency and Fermi velocity", "method": {"name": "r²SCAN", "program": "Our DFT code and BoltzTraP2 26.3.1", "known_error": "In our tests on 28 metals, its plasma frequencies missed the measured ones by 13% in the median and were mostly too high, most of all in the magnets Fe and FeSn, at 1.7 and 2.6 times the measured."}, "notes": ["BoltzTraP2 interpolated the bands from 364 irreducible k-points. The sums over the Fermi surface are at 300 K, without spin–orbit coupling. The plasma frequency is Drude's, unscreened. All electrons are taken to have one mean free path λ, which isn't calculated. Correlations that make electrons heavier are left out.", "The remaining notes are on the crystal's structure and ground state.", "A real form can lie above another if it is made at high pressure or temperature. DFT can also misrank two forms, as r²SCAN puts rutile above anatase, and hcp Co above bcc.", "Tm is calculated as trivalent, with its 4f electrons held in the core, so their moment and levels are left out. Its PAW file is pslibrary's, regenerated with an added f projector that was set by agreement with VASP."], "caution": "The crystal's structure or ground state is in some doubt; see the notes after the results.", "structure": {"cell": {"a": 4.153, "c": 7.331}, "sites": [["Tm", "2a", 0, 0, 0], ["Cu", "2c", "1/3", "2/3", 0.25], ["Ge", "2d", "1/3", "2/3", 0.75]], "relaxed_in": "r²SCAN", "starting_structure": "a calculated one from the Materials Project"}, "values": {"plasma_frequency_eV": 2.93, "rms_fermi_velocity_1e5_m_per_s": 4.82, "resistivity_times_mean_free_path_1e-16_ohm_m2": 33.0, "lowest_plasma_frequency_eV": 1.9, "highest_plasma_frequency_eV": 3.33, "resistivity_times_mean_free_path_along_best_axis_1e-16_ohm_m2": 25.7, "resistivity_times_mean_free_path_along_worst_axis_1e-16_ohm_m2": 76.1}, "ground_state": {"method": "r²SCAN", "program": "our DFT code", "energy_above_hull_meV_per_atom": 12, "magnetic_order_without_4f_moments": "none"}, "notes_on_the_results": {"notes": ["The plasma frequency is 3.33 eV in the ab plane and 1.90 along c, with a root mean square of 2.93. On their own k-mesh, these sums have 0.26 states per eV and atom at the Fermi level.", "The resistivity times λ is 25.7 × 10⁻¹⁶ Ω m² in the ab plane and 76.1 along c, with a harmonic mean of 33.0.", "The remaining notes are on the crystal's structure and ground state.", "The crystal lies 12 meV per atom above another structure of this formula, one built by analogy with a form of ErCuGe, in space group P6_3mc."]}, "run_times": {"this_property": ["Our DFT code, r²SCAN single point with band energies, 2 runs (6 atoms, 600 k-points): 11 s (bands at 64 k-points) and 13 s (bands at 150 k-points) on 4 vCPUs (AMD EPYC).", "Our DFT code, r²SCAN single point with band energies, 3 runs (6 atoms, 600 k-points): from 10 s to 15 s (both of those: bands at 320 k-points) on 16 vCPUs (AMD EPYC), summing to 36 s.", "BoltzTraP2, band interpolation and Boltzmann transport, 3 runs (6 atoms, 6 bands): from 7 s (64 irreducible k-points) to 10 s (150 irreducible k-points) on 4 vCPUs (Intel Xeon), summing to 26 s.", "Together these used 13 vCPU-minutes."]}}